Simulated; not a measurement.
{"fragment": "N2", "formula": "N2", "covered_by": "F*, 14 in the cell, or 13.6 a nm²", "face": "Ir(111)", "about": "Part of a network of reactions for the thermal atomic layer deposition of Ir on itself. The slab was cut from the crystal at rev-vdW-DF2's lattice (a = 3.859 Å), and is 11.1 Å thick, with its lowest 67% of atoms held. In rev-vdW-DF2's tests of this slab with Cl, CO and an adatom, a finer k-mesh than the energies' moved an energy of adsorption by up to 0.02 eV (1.0%), a wider cell (where the site was the same) by 0.05 eV (2.3%), and more held layers by 0.06 eV (2.9%), where the percentages are of those energies' mean size.", "method": "Plane-wave PAW DFT in our DFT code. rev-vdW-DF2 made the structures and vibrations, from starts that learned potentials proposed, and r²SCAN+rVV10, optB88-vdW and RPBE are single points on those structures. optB88-vdW is close kin to rev-vdW-DF2, so their agreement shows little. RPBE has no dispersion, so it binds large fragments too weakly, to the slab and to each other. A star marks what is adsorbed. Energies are electronic, with no zero-point energy unless they say so. PET-MAD ran with D3 dispersion. The slab is Ir96, with its lowest 64 atoms held, in a cell of 1.03 nm² by 27.5 Å, with a dipole correction. Its k-mesh is 2×2 shifted for structures and 3×3 shifted for energies, which are extrapolated from a Gaussian smearing of 0.2 eV. Each energy had a search for lower electronic states. rev-vdW-DF2's also tested for a magnet, and the other methods have spin only where it found one. In a bond or a structure the slab's atoms are marked (s) and the layer's (l), and z is from the slab's highest atom under the layer alone. Atoms count as bonded within 1.22 times the sum of their covalent radii plus 0.1 Å, and hollows of different stacking aren't told apart. Wavenumbers are with the slab held still, so by the reduced mass the stretch of a bond to one of its atoms is too low, by up to about half where that atom is much the lighter. The layer is held still too, so the stretch of a heavy atom's bond to one of its light atoms can be several times too low. The layer's copies are spectators, and whatever the equation names is added to them. Every structure has that same count, which stay whole on the slab but are arranged anew, and its energy is taken against the layer alone, as its own search arranged it, which needn't be the lowest way. What is added can squeeze the spectators into the rest of a small cell, which can cost more than on a wide face at this coverage. Only a metal atom that is added, bare or in a complex, may bond to spectators, and not if one of its ligands is their like. Any other bond to one counts as another species, and so as another step. Whether such a layer would form, or last at a process's temperature, isn't tested here.", "the_layer_alone_in_rev-vdW-DF2": {"copies_by_their_bonds": {"F to 1 Ir": 14}}, "known_errors": ["Against 9 binding energies of H, O and small molecules on Ru, Rh and Ir, derived from measurements, the mean absolute error was 0.33 eV (29% of the mean size) in rev-vdW-DF2, 0.49 (43%) in r²SCAN+rVV10, 0.33 (29%) in optB88-vdW and 0.29 (25%) in RPBE. In rev-vdW-DF2, all of them were too strong. RPBE's error is mostly that of NH₃ and two alkanes, which it binds too weakly or not at all. In rev-vdW-DF2, 7 differences between them of over 0.2 eV (0.61 on average) were 25% off, and 100% had the right sign. So rev-vdW-DF2 missed our pass mark (0.2 eV and 25%, with differences under 50% off and 85% right in sign). Trends between faces are barely tested. No measured case had a halogen, a precursor or a large ligand, or was on Mo or a compound.", "That check is of clean faces. Among spectators only two values were checked, water's binding among O on Ru and CO's barrier to burning among O on Rh (with 0.44 of a layer, against the measured 0.5), and the mean absolute error was 0.18 eV (20% of the mean size) in rev-vdW-DF2, 0.33 (37%) in r²SCAN+rVV10, 0.18 (21%) in optB88-vdW and 0.27 (30%) in RPBE. These are too few for a pass.", "A lower arrangement may exist. A fragment that is no step's reactant has seldom had such a start.", "Of 161 random states and tops on covered faces, a search twice as long from another seed found one lower by over 0.1 eV for 29 (18%), by 1.12 eV at most, and only a higher one for 25. It found one for 1 of the 2 that had none.", "In 14 random cases with no spin in the narrower cells, VASP's r²SCAN+rVV10 gave the saddles' heights over their two ends within 0.008 eV of this program's on average (1.0% of their mean size), and 0.04 eV at worst."], "search": "The learned potential PET-MAD relaxed 56 starts, and then 32 changes to the lowest. Another learned potential relaxed the lowest again. DFT relaxed 3 of the proposed structures.", "reaction": "N2(g) → N2*", "its_energy_eV": {"covered": {"rev-vdW-DF2": -1.02, "r²SCAN+rVV10": -1.28, "optB88-vdW": -1.04, "RPBE": -0.29, "range": "0.99 eV, 109% of their mean size (0.26 eV without RPBE)", "signs": "agree"}, "clean": {"rev-vdW-DF2": -0.62, "r²SCAN+rVV10": -0.77, "optB88-vdW": -0.6, "RPBE": -0.18}}, "rise_from_the_clean_face_eV": {"rev-vdW-DF2": -0.39, "r²SCAN+rVV10": -0.51, "optB88-vdW": -0.44, "RPBE": -0.11, "range": "0.40 eV, 110% of their mean size (0.12 eV without RPBE)", "signs": "agree"}, "in_rev-vdW-DF2": {"bonded": "N to 1 Ir", "bonded_on_the_clean_face": "N to 1 Ir", "bonds_to_the_slab_Å": {"N2–Ir(s)": [1.99]}, "own_bonds_Å": {"N1–N2": 1.11}, "bader_charge_e": 0.08, "bader_charges_e": {"N1": 0.25, "N2": -0.17}, "work_function_eV": {"the_layer_alone": 8.56, "with_it": 8.27}, "wavenumbers_cm-1": "127 128 324 357 358 2271", "to_the_nearest_spectators_Å": ["N2–F(l) 2.75", "N2–F(l) 2.75", "N2–F(l) 2.76"], "structure_Å": "N1 0.00 0.00 3.16; N2 0.00 0.00 2.05; Ir(s) 0.00 0.00 0.06; F(l) -2.74 0.00 1.89; F(l) 2.74 0.00 1.89; F(l) -1.34 2.41 1.89"}, "run_times": ["a search for a fragment's layers with the learned potential PET-MAD (118 atoms): 2,085 s on 16 vCPUs (AMD EPYC).", "anneals by molecular dynamics, and relaxations with a learned potential, and not DFT (110 atoms): 94 s on one shared H100.", "relaxations with a learned potential, and not DFT, 2 runs (110 to 112 atoms): 1 s each on one shared H100.", "rev-vdW-DF2 relaxation of a slab in our DFT code, 7 runs (110 to 112 atoms): 66 to 128 s each on 16 vCPUs (AMD EPYC).", "rev-vdW-DF2 single point on a slab in our DFT code, with a search for lower electronic states, 3 runs (110 to 112 atoms): 64 to 1,212 s each on 16 vCPUs (AMD EPYC, Intel Xeon).", "a search for a fragment's poses with the learned potential PET-MAD (98 atoms): 188 s on 16 vCPUs (AMD EPYC).", "a search for a fragment's poses among spectators with the learned potential PET-MAD (112 atoms): 331 s on 16 vCPUs (AMD EPYC).", "r²SCAN+rVV10 single point on a slab in our DFT code, with a search for lower electronic states, 2 runs (110 to 112 atoms): 309 to 1,010 s each on 16 vCPUs (AMD EPYC, Intel Xeon).", "optB88-vdW single point on a slab in our DFT code, with a search for lower electronic states, 2 runs (110 to 112 atoms): 61 to 202 s each on 16 vCPUs (AMD EPYC, Intel Xeon).", "RPBE single point on a slab in our DFT code, with a search for lower electronic states, 2 runs (110 to 112 atoms): 54 to 72 s each on 16 vCPUs (AMD EPYC).", "rev-vdW-DF2 force constants of an adsorbate by finite differences in our DFT code (112 atoms): 510 s on 16 vCPUs (AMD EPYC)."]}